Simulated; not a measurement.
{"subject": "3C-SiC with Sn on 6.25% of the Si sites (3.0×10²¹ cm⁻³)", "series": ["Dopants on 6.25% of the Si sites of 3C-SiC (3.0×10²¹ cm⁻³)", "Sn on Si in 3C-SiC"], "host": {"name": "3C-SiC", "space_group": "F-43m", "conventional_vectors_ang": {"a": [4.357, 0.0, 0.0], "b": [0.0, 0.0, 4.357], "c": [0.0, -4.357, 0.0]}, "about": "Its lattice was relaxed beforehand in our DFT code, with r²SCAN.", "conduction_edge_at": "X", "valence_edge_at": "Γ"}, "cell": {"about": "One neutral dopant in a periodic cell with the undoped lattice, so the dopants form an ordered array, all of them substitutional, with no pairs, clusters or compensating defects. It doesn't show whether so much can be dissolved, or how much of it would be active in a real sample. In particular, one neutral dopant can't form a negative DX centre by taking another's electron.", "formula": "Si15C16Sn", "nearest_dopants_apart_ang": 7.5, "vectors_ang": [[-4.357, 4.357, 4.357], [4.357, -4.357, 4.357], [4.357, 4.357, -4.357]]}, "structure": {"method": "r²SCAN in VASP 6.6.1 (our patched build), on a k-mesh of 4×4×4, shifted off Γ, with our own optimiser. PBEsol first relaxed 6 starts with no symmetry in a cell of 64 atoms: the dopant on its site, with its neighbours moved out or in, with a bond broken in either of two ways, and shaken. r²SCAN then relaxed the lowest few there, each with the symmetry that it nearly had, and the best once more with no symmetry and a bond stretched. The lowest, and up to three others that might be lower at this concentration, were then relaxed in this cell. A form with less symmetry is taken only if it's lower by about 0.03 eV. In r²SCAN, a dopant whose valence differs from the replaced atom's began with a moment, and unless one is given lost it, or was lower without it. A hybrid's own relaxation, which wasn't run, might trap a carrier that this leaves free.", "site": "Si site, beside 4 C", "point_group": "-43m", "keeps_the_site's_symmetry": true, "dopant's_move_ang": 0.0, "bonds_ang": ["C 2.083", "C 2.083", "C 2.083", "C 2.083"], "the_replaced_atom's_bonds_ang": ["C 1.887", "C 1.887", "C 1.887", "C 1.887"], "atoms_near_the_dopant_ang": ["Sn 0.000 0.000 0.000", "C 1.203 -1.203 -1.203", "C -1.203 -1.203 1.203", "C -1.203 1.203 -1.203", "C 1.203 1.203 1.203", "Si -0.013 -2.205 2.205", "Si -0.013 2.205 -2.205", "Si -2.205 -0.013 2.205", "Si 2.205 2.205 0.013", "Si 2.205 0.013 2.205", "Si -2.205 2.205 -0.013", "Si 0.013 2.205 2.205", "Si 0.013 -2.205 -2.205", "Si 2.205 -0.013 -2.205", "Si 2.205 -2.205 -0.013", "Si -2.205 0.013 -2.205", "Si -2.205 -2.205 0.013", "C 1.072 -3.262 1.072", "C -3.262 -1.072 -1.072", "C 1.072 1.072 -3.262", "C 3.262 1.072 -1.072", "C 3.262 -1.072 1.072", "C 1.072 3.262 -1.072", "C 1.072 -1.072 3.262", "C -3.262 1.072 1.072", "C -1.072 3.262 1.072", "C -1.072 1.072 3.262", "C -1.072 -1.072 -3.262", "C -1.072 -3.262 -1.072"]}, "lattice_strain": {"method": "r²SCAN in VASP 6.6.1 (our patched build): the doped cell's stress, less the undoped cell's and corrected for the plane waves' cutoff and the forces left on its atoms, over the host's stiffness. This is the strain that would free the cell, to first order, averaged over the dopant's orientations. It includes the free carriers' own effect. The bands below are at the undoped lattice, and the gap's further change is the undoped host's under this strain, in r²SCAN.", "known_error": "Against measured lattices, for 17 dopants in Si, Ge, diamond, GaAs, GaSb and two oxides, the median error in the strain over the dopants' density was 0.25 Å³, or 9%, with every sign right, which passed our check. In those oxides, Nb's in SrTiO₃ was 1% too large, and Sn's in In₂O₃ 37% too small. It has no layered host.", "mean_linear_strain_percent": 0.997, "linear_strain_over_the_dopants'_density_ang3": 3.3, "gap's_further_change_eV": 0.019}, "bands": {"method": "Each method is a self-consistent run in VASP 6.6.1 (our patched build) on the structure above, with a Gaussian smearing of 0.08 eV and no spin–orbit coupling. Our own script unfolds its orbitals by projecting them on the host's Bloch states. A doped cell's band edge is where most of the weight of the host's edge state has gone, so the dopant's own states may lie in the gap beyond it. Where the dopant splits degenerate states, an edge or valley is the mean of those that fold onto one k-point of the cell. Changes are from the same cell with no dopant, and an edge's own shift is against the mean potential at the cores of the host's atoms beyond the dopant's neighbours. A share on an atom is that of the weight within all the atoms' spheres. Carriers count as free where over half of their orbital (or 35%, if that gives a whole number of them) lies on the host's few states nearest the edge, or nearly all on its nearest dozen, and the edge itself holds some. Two filled orbitals that share one such state evenly count as one. The plane waves reach 430 eV, with the PAW files C_GW, Si_GW and Sn_d.", "known_error": "For 11 isovalent dopants in tetrahedral hosts and In₂O₃, HSE06's change of gap, with the lattice free, always had the measured sign, and a median error of 0.02 eV, or 18% (15 to 34% in the meta-GGAs). It missed our check on the differences between one host's dopants. In our tests on F in ZnO and Al in Si, a cutoff of 620 eV with finer grids moved the meta-GGAs' change of gap, Fermi level and mass by at most 1%. For Al in 54 atoms of Si, a finer k-mesh moved HSE06's by 3%, 1% and under 1%. The array's shape matters. For 147 dopants in two shapes of cell, scaled to one concentration, r²SCAN's change of gap differed by a median of 0.012 eV (28% of it), and for one in ten by over 0.04 eV, or more than its own size.", "HSE06, a screened hybrid": {"k_mesh": "3×3×3, through Γ", "spin": "It was run without spin.", "outcome": "It gives no free carriers.", "undoped_gap_eV": 2.223, "gap_change_eV": 0.003, "conduction_edge": {"shift_eV": 0.018, "weight_kept_percent": 96, "on_the_dopant_percent": 7.9}, "valence_edge": {"shift_eV": 0.016, "weight_kept_percent": 91, "on_the_dopant_percent": 5.0}, "gap_between_the_cell's_filled_and_empty_bands_at_the_k_points_run_eV": 2.226, "conduction_band_at_the_level_that_one_electron_for_each_dopant_would_reach": {"slope_over_the_undoped_band's": 0.99, "at_each_pair_of_k_points": [0.99, 0.99], "with_only_the_seven_nearest_put_down_to_the_array": 0.99, "with_the_array's_own_slowing": 0.99, "weight_kept_percent": 97, "on_the_dopant_percent": 7.6, "mostly_in_its_shell": "d", "on_the_replaced_atom_when_undoped_percent": 4.7}}, "r²SCAN, a meta-GGA": {"k_mesh": "6×6×6, shifted off Γ", "spin": "It was run without spin.", "outcome": "It gives no free carriers.", "undoped_gap_eV": 1.72, "gap_change_eV": 0.011, "conduction_edge": {"shift_eV": 0.027, "weight_kept_percent": 95, "on_the_dopant_percent": 8.0}, "valence_edge": {"shift_eV": 0.016, "weight_kept_percent": 90, "on_the_dopant_percent": 4.8}, "gap_between_the_cell's_filled_and_empty_bands_at_the_k_points_run_eV": 1.731, "conduction_band_at_the_level_that_one_electron_for_each_dopant_would_reach": {"slope_over_the_undoped_band's": 0.99, "at_each_pair_of_k_points": [0.99, 0.99], "with_only_the_seven_nearest_put_down_to_the_array": 0.99, "with_the_array's_own_slowing": 0.98, "weight_kept_percent": 97, "on_the_dopant_percent": 7.7, "mostly_in_its_shell": "d", "on_the_replaced_atom_when_undoped_percent": 4.7}}, "TASK, a meta-GGA made for band gaps": {"k_mesh": "6×6×6, shifted off Γ", "spin": "It was run without spin.", "outcome": "It gives no free carriers.", "undoped_gap_eV": 1.99, "gap_change_eV": 0.01, "conduction_edge": {"shift_eV": 0.032, "weight_kept_percent": 95, "on_the_dopant_percent": 8.3}, "valence_edge": {"shift_eV": 0.022, "weight_kept_percent": 90, "on_the_dopant_percent": 4.8}, "gap_between_the_cell's_filled_and_empty_bands_at_the_k_points_run_eV": 1.999, "conduction_band_at_the_level_that_one_electron_for_each_dopant_would_reach": {"slope_over_the_undoped_band's": 0.99, "at_each_pair_of_k_points": [0.99, 0.99], "with_only_the_seven_nearest_put_down_to_the_array": 0.98, "with_the_array's_own_slowing": 0.98, "weight_kept_percent": 97, "on_the_dopant_percent": 7.8, "mostly_in_its_shell": "d", "on_the_replaced_atom_when_undoped_percent": 4.7}}, "LAK, a meta-GGA made for gaps and bonding": {"k_mesh": "6×6×6, shifted off Γ", "spin": "It was run without spin.", "outcome": "It gives no free carriers.", "undoped_gap_eV": 2.134, "gap_change_eV": -0.035, "conduction_edge": {"shift_eV": 0.001, "weight_kept_percent": 96, "on_the_dopant_percent": 8.3}, "valence_edge": {"shift_eV": 0.036, "weight_kept_percent": 90, "on_the_dopant_percent": 5.5}, "gap_between_the_cell's_filled_and_empty_bands_at_the_k_points_run_eV": 2.098, "conduction_band_at_the_level_that_one_electron_for_each_dopant_would_reach": {"slope_over_the_undoped_band's": 0.99, "at_each_pair_of_k_points": [1.0, 0.99], "with_only_the_seven_nearest_put_down_to_the_array": 0.99, "with_the_array's_own_slowing": 0.99, "weight_kept_percent": 97, "on_the_dopant_percent": 7.8, "mostly_in_its_shell": "d", "on_the_replaced_atom_when_undoped_percent": 4.8}}, "agreement": "The methods agree on the number of free carriers. At the undoped lattice the gap changes by no more than 0.01 eV in HSE06 and TASK, and widens in r²SCAN, and narrows in LAK."}, "run_times": ["PBEsol relaxation of a doped cell in VASP, 6 runs (64 atoms): 137 to 469 s each on 8 vCPUs (AMD EPYC).", "r²SCAN relaxation of a doped cell in VASP, 2 runs (32 to 64 atoms): 254 to 397 s each on 8 vCPUs (AMD EPYC).", "r²SCAN relaxation of a doped cell in VASP (64 atoms): 1,295 s on 16 vCPUs (AMD EPYC).", "r²SCAN stress of the doped cell in VASP (32 atoms): 328 s on 8 vCPUs (AMD EPYC).", "r²SCAN stress of the undoped cell in VASP (32 atoms): 257 s on 8 vCPUs (AMD EPYC).", "r²SCAN bands of the doped cell in VASP (32 atoms): 336 s on 8 vCPUs (AMD EPYC).", "r²SCAN bands of the undoped cell in VASP (32 atoms): 164 s on 16 vCPUs (AMD EPYC).", "TASK bands of the doped cell in VASP (32 atoms): 189 s on 8 vCPUs (AMD EPYC).", "TASK bands of the undoped cell in VASP (32 atoms): 177 s on 16 vCPUs (AMD EPYC).", "LAK bands of the doped cell in VASP (32 atoms): 384 s on 8 vCPUs (AMD EPYC).", "LAK bands of the undoped cell in VASP (32 atoms): 144 s on 16 vCPUs (AMD EPYC).", "HSE06 bands of the doped cell in VASP (32 atoms): 641 s on 32 vCPUs (Intel Xeon).", "HSE06 bands of the undoped cell in VASP (32 atoms): 540 s on 32 vCPUs (Intel Xeon)."]}